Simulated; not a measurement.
{"material": "amorphous SiO₂/largely crystalline HfO₂ with an oxide layer of 50% La and 50% Mo", "family": "dipole layers between amorphous silica and largely crystalline hafnia", "design": {"dopant": "La", "codopant": "Mo", "share": 50}, "added_cations_1e14_per_cm2": {"La": 3.63, "Mo": 3.63}, "method": "Learned potentials made this structure. NEP89 quenched the two films, and PET-MAD relaxed them, and then, with every mass set to 25 u, melted the middle of the stack at 5000 K, held it at 3200 K for 4.5 ps, cooled it to 1400 K in 9 ps and then to 100 K, and relaxed it. r²SCAN at 500 eV (PAW, Γ point, dipole correction) then relaxed it for up to 12 steps, towards 0.12 eV/Å. Atoms tagged 0 stayed where the potentials put them, and those tagged 2 moved as one body. The undoped stacks' and crystalline oxides' values were calculated beforehand in the DFT code, with the same PAW files. A threshold shift is the vacuum step of a blank, which is the same stack with a layer of HfO₂, less this stack's.", "check_against_measurements": "This method missed its check: for six elements, differences between mean shifts were 0.32 V off, where 0.25 was allowed and predicting no change gives 0.44. That supports a large change's direction, and not its size. The other quantities are unchecked. No measured shift was compared for Mo.", "limits": "There is no silicon channel, gate metal or fixed charge, and the layer was put at the interface by hand. The potentials have no explicit long-range electrostatics. PET-MAD's energies favour large dipoles more than r²SCAN's do, so it probably exaggerates differences between layers. The slab's free faces can set its gap. The melt's height is fixed by an assumed volume for each oxide, which the added thickness mostly repeats.", "note": "This is one small glass. Its step scatters from glass to glass by 0.6 to 1.2 V, depending on the layer, so only the mean of many is a prediction. A state's shares are as the DFT code divides it among the atoms, and another division would give other shares.", "zero_of_the_shifts": "The blank only adds HfO₂ to HfO₂, which should shift nothing, yet its vacuum step lies 0.26 ± 0.05 V from that of the stack with no layer, for an unknown cause. So the zero of these shifts is unsure by about that much, and those from the blank were mostly more negative than the measured ones.", "threshold_shift_of_all_cells_V": {"mean": -0.446, "standard_error": 0.066, "cells": 127, "mean_from_the_stack_with_no_layer": -0.179}, "r2SCAN": {"vacuum_step_hafnia_less_silica_eV": -0.23, "slab_gap_eV": 2.353, "highest_filled_state_shares": {"O": 0.95, "Si": 0.0, "Hf": 0.05, "La": 0.0, "Mo": 0.0}, "lowest_empty_state_shares": {"O": 0.37, "Si": 0.01, "Hf": 0.02, "La": 0.01, "Mo": 0.59}, "threshold_shift_V": -1.362, "largest_force_left_eV_per_angstrom": 0.649, "dopants": {"La": {"effective_coordination_number": 6.01, "oxygen_bond_angstrom": 2.446, "share_of_its_oxygens_on_Si": 0.14, "share_of_its_oxygens_on_Hf": 0.41}, "Mo": {"effective_coordination_number": 4.09, "oxygen_bond_angstrom": 1.787, "share_of_its_oxygens_on_Si": 0.06, "share_of_its_oxygens_on_Hf": 0.33}}, "Si_O_Si_bridges": 47, "oxygens_on_one_Si": 2, "O_O_bonds": 0}, "structure_from_the_learned_potentials": {"cell_angstrom": [10.5, 10.5, 30.0], "elements": "O O O Si O Si O Si O O O Si Si O Si O Si O O Si O O O Si Si O O O Si Si O Si O Si O Si O Si O Si O O Si O Si O O O O Si O O O O O O O O O O Si O Si O Si O O O O O Si O O O O O Hf O Hf Hf Hf Hf O O O O Hf O O Hf O O Hf O O Hf O O Hf O O O Hf O O O O Hf O Hf Hf O O O Hf O Hf O Hf O Hf O O Hf O O O O O O O O O O Hf Hf O Hf O Hf O O Hf O La La O O O O O La O O Mo La O O Mo O O O Mo Mo O O O O O O", "tags": "00010110010111000001011011011100011010101001101101001010110000110101000111112111221121212222221222112111212122122211121211122221211211212212211211111111111111111111111111", "positions_angstrom": [[5.747, 2.725, 7.543], [1.735, 3.892, 5.574], [0.318, 4.396, 7.72], [6.334, 3.01, 8.985], [6.294, 5.914, 7.403], [4.802, 3.657, 11.381], [1.231, 4.066, 10.366], [0.259, 4.372, 6.093], [9.318, 0.576, 5.312], [7.714, 5.597, 12.042], [5.131, 6.697, 5.307], [9.639, 8.804, 11.025], [0.504, 5.025, 9.243], [0.655, 2.106, 12.009], [8.843, 1.992, 5.972], [10.344, 5.91, 5.69], [7.461, 5.685, 8.505], [9.013, 8.357, 5.952], [1.593, 8.544, 7.676], [6.592, 9.076, 10.921], [6.5, 4.325, 5.352], [5.631, 9.056, 9.642], [9.96, 10.095, 12.005], [5.953, 2.95, 5.954], [1.568, 7.973, 9.172], [6.166, 7.78, 11.83], [3.918, 0.04, 8.539], [9.608, 5.482, 10.034], [9.274, 5.827, 11.6], [4.224, 8.962, 8.875], [9.634, 3.344, 5.482], [9.035, 6.769, 6.154], [1.346, 0.962, 8.345], [1.68, 3.418, 11.812], [5.901, 2.64, 12.087], [6.416, 5.857, 5.773], [0.33, 8.647, 9.97], [2.049, 9.017, 6.194], [5.065, 3.593, 9.793], [10.226, 0.905, 8.375], [6.825, 6.388, 9.814], [4.352, 7.884, 7.646], [3.193, 3.701, 6.302], [1.4, 6.369, 9.136], [6.379, 6.234, 11.368], [0.735, 9.336, 5.336], [3.001, 8.401, 9.819], [5.151, 5.227, 11.752], [9.304, 1.963, 7.541], [6.921, 1.533, 11.45], [8.743, 6.346, 7.727], [9.842, 10.011, 7.649], [8.647, 10.154, 16.083], [4.4, 3.028, 5.389], [8.151, 8.973, 10.421], [3.531, 5.275, 6.783], [6.928, 1.759, 9.838], [3.292, 3.141, 11.638], [7.236, 1.981, 5.637], [2.794, 10.474, 6.301], [9.833, 9.723, 6.049], [7.792, 6.409, 5.199], [9.909, 1.174, 11.512], [8.464, 1.804, 12.058], [3.943, 6.858, 6.409], [9.808, 1.083, 9.917], [7.516, 4.09, 8.822], [9.607, 7.433, 11.933], [2.828, 7.73, 5.596], [3.059, 2.506, 7.424], [2.815, 0.906, 7.654], [6.489, 10.494, 11.731], [10.005, 7.699, 16.64], [2.116, 2.913, 21.135], [4.341, 0.185, 18.659], [4.687, 7.473, 18.655], [0.48, 5.588, 24.371], [5.727, 2.593, 21.173], [5.782, 9.308, 19.111], [0.599, 1.451, 20.712], [2.231, 8.252, 23.266], [7.479, 5.589, 24.371], [5.514, 4.355, 17.651], [5.659, 8.029, 21.053], [7.481, 6.841, 22.787], [5.919, 6.442, 16.331], [9.229, 8.252, 23.269], [2.67, 1.309, 15.636], [7.478, 4.117, 22.983], [5.726, 3.001, 23.273], [0.479, 9.367, 22.983], [9.228, 4.441, 24.798], [7.481, 0.336, 24.377], [7.477, 1.59, 22.795], [9.32, 8.105, 21.153], [0.48, 0.336, 24.377], [5.734, 9.689, 24.798], [2.229, 4.439, 24.8], [2.279, 4.036, 19.287], [0.445, 2.755, 19.115], [7.482, 9.37, 22.98], [7.479, 2.936, 19.278], [5.631, 3.906, 19.663], [2.624, 6.16, 18.8], [5.724, 1.633, 24.749], [9.085, 5.602, 20.678], [2.228, 6.881, 24.739], [9.277, 3.964, 19.519], [5.729, 6.884, 24.741], [3.978, 5.588, 24.369], [0.856, 6.548, 17.522], [3.976, 4.115, 22.981], [9.227, 9.688, 24.801], [9.231, 1.631, 24.749], [0.338, 6.873, 20.662], [9.388, 0.392, 20.382], [3.974, 6.831, 20.477], [2.227, 1.629, 24.752], [7.545, 7.005, 20.684], [5.727, 4.443, 24.795], [4.03, 5.921, 17.234], [5.761, 0.089, 20.82], [10.39, 2.01, 15.241], [2.227, 2.998, 23.276], [0.479, 6.84, 22.786], [3.98, 6.841, 22.786], [2.232, 9.686, 24.796], [6.006, 9.211, 16.906], [9.232, 6.882, 24.743], [2.23, 7.624, 21.13], [6.288, 5.565, 20.342], [0.479, 1.588, 22.794], [7.131, 3.67, 15.608], [3.738, 5.186, 15.031], [9.227, 3.001, 23.275], [3.989, 1.109, 20.584], [3.976, 1.59, 22.794], [5.732, 8.252, 23.267], [9.249, 2.817, 21.177], [3.982, 0.336, 24.376], [3.984, 9.368, 22.982], [0.706, 0.277, 17.426], [7.505, 1.288, 20.559], [0.479, 4.116, 22.984], [4.446, 1.981, 17.002], [9.574, 8.132, 14.584], [1.755, 4.1, 13.309], [7.507, 8.065, 19.028], [8.373, 5.893, 15.203], [3.942, 2.616, 19.199], [0.566, 5.093, 15.712], [9.298, 9.474, 18.453], [6.1, 0.987, 15.269], [3.87, 4.841, 20.376], [2.031, 5.463, 14.636], [9.23, 3.744, 14.329], [7.198, 8.858, 14.27], [2.415, 6.819, 16.294], [7.224, 5.231, 16.448], [2.178, 0.285, 20.6], [0.458, 5.24, 19.149], [7.274, 0.225, 18.815], [1.005, 0.714, 15.769], [6.923, 9.967, 15.621], [2.91, 4.087, 17.382], [10.053, 4.89, 12.589], [0.781, 9.81, 14.728], [0.494, 7.897, 18.984], [1.649, 6.869, 13.73], [8.34, 5.082, 17.86]]}, "structure_after_r2SCAN": {"cell_angstrom": [10.5, 10.5, 30.0], "elements": "O O O Si O Si O Si O O O Si Si O Si O Si O O Si O O O Si Si O O O Si Si O Si O Si O Si O Si O Si O O Si O Si O O O O Si O O O O O O O O O O Si O Si O Si O O O O O Si O O O O O Hf O Hf Hf Hf Hf O O O O Hf O O Hf O O Hf O O Hf O O Hf O O O Hf O O O O Hf O Hf Hf O O O Hf O Hf O Hf O Hf O O Hf O O O O O O O O O O Hf Hf O Hf O Hf O O Hf O La La O O O O O La O O Mo La O O Mo O O O Mo Mo O O O O O O", "tags": "00010110010111000001011011011100011010101001101101001010110000110101000111112111221121212222221222112111212122122211121211122221211211212212211211111111111111111111111111", "positions_angstrom": [[5.747, 2.725, 7.543], [1.735, 3.892, 5.574], [0.318, 4.396, 7.72], [6.365, 2.98, 8.989], [6.294, 5.914, 7.403], [4.893, 3.63, 11.405], [1.318, 3.977, 10.325], [0.259, 4.372, 6.093], [9.318, 0.576, 5.312], [7.763, 5.561, 11.996], [5.131, 6.697, 5.307], [9.665, 8.758, 11.026], [0.549, 4.977, 9.266], [0.706, 1.996, 11.924], [8.843, 1.992, 5.972], [10.344, 5.91, 5.69], [7.461, 5.685, 8.505], [9.013, 8.357, 5.952], [1.593, 8.544, 7.676], [6.62, 9.052, 10.928], [6.5, 4.325, 5.352], [5.637, 9.055, 9.653], [10.037, 10.04, 11.977], [5.953, 2.95, 5.954], [1.576, 7.948, 9.168], [6.193, 7.763, 11.834], [3.918, 0.04, 8.539], [9.682, 5.364, 10.113], [9.335, 5.783, 11.674], [4.233, 8.96, 8.885], [9.634, 3.344, 5.482], [9.035, 6.769, 6.154], [1.346, 0.962, 8.345], [1.804, 3.255, 11.723], [5.99, 2.616, 12.098], [6.416, 5.857, 5.773], [0.325, 8.626, 9.923], [2.049, 9.017, 6.194], [5.12, 3.562, 9.807], [10.226, 0.905, 8.375], [6.854, 6.409, 9.802], [4.352, 7.884, 7.646], [3.193, 3.701, 6.302], [1.425, 6.338, 9.135], [6.431, 6.222, 11.368], [0.735, 9.336, 5.336], [3.007, 8.387, 9.812], [5.197, 5.216, 11.712], [9.304, 1.963, 7.541], [6.986, 1.504, 11.451], [8.743, 6.346, 7.727], [9.842, 10.011, 7.649], [9.385, 9.232, 16.119], [4.4, 3.028, 5.389], [8.176, 8.94, 10.425], [3.531, 5.275, 6.783], [6.975, 1.732, 9.828], [3.4, 3.02, 11.562], [7.236, 1.981, 5.637], [2.794, 10.474, 6.301], [9.833, 9.723, 6.049], [7.792, 6.409, 5.199], [9.931, 1.086, 11.477], [8.528, 1.734, 12.043], [3.943, 6.858, 6.409], [9.783, 1.047, 9.89], [7.516, 4.09, 8.822], [9.7, 7.393, 11.898], [2.828, 7.73, 5.596], [3.059, 2.506, 7.424], [2.815, 0.906, 7.654], [6.525, 10.472, 11.732], [11.114, 7.004, 16.578], [3.018, 1.996, 21.146], [5.181, -0.74, 18.718], [5.565, 6.56, 18.762], [1.369, 4.652, 24.403], [6.593, 1.677, 21.211], [6.664, 8.417, 19.183], [1.467, 0.557, 20.75], [3.12, 7.316, 23.298], [8.368, 4.652, 24.403], [6.401, 3.563, 17.751], [6.557, 7.132, 21.098], [8.37, 5.905, 22.82], [6.584, 5.532, 16.249], [10.118, 7.316, 23.301], [3.416, 0.499, 15.511], [8.367, 3.181, 23.015], [6.616, 2.065, 23.305], [1.368, 8.431, 23.016], [10.117, 3.504, 24.83], [8.37, -0.6, 24.409], [8.366, 0.654, 22.828], [10.188, 7.164, 21.185], [1.369, -0.601, 24.41], [6.623, 8.753, 24.831], [3.119, 3.502, 24.833], [3.12, 3.137, 19.272], [1.337, 1.86, 19.137], [8.371, 8.433, 23.012], [8.333, 2.019, 19.325], [6.502, 3.0, 19.728], [3.436, 5.316, 18.855], [6.614, 0.697, 24.782], [9.962, 4.67, 20.692], [3.117, 5.945, 24.771], [10.137, 3.054, 19.521], [6.618, 5.947, 24.773], [4.867, 4.652, 24.401], [1.763, 5.702, 17.522], [4.865, 3.179, 23.013], [10.116, 8.751, 24.834], [10.12, 0.695, 24.782], [1.203, 5.956, 20.681], [10.269, -0.51, 20.39], [4.862, 5.907, 20.602], [3.116, 0.692, 24.784], [8.42, 6.067, 20.711], [6.616, 3.506, 24.827], [4.958, 5.086, 17.44], [6.623, -0.809, 20.864], [11.135, 1.352, 15.196], [3.116, 2.062, 23.308], [1.368, 5.904, 22.818], [4.869, 5.905, 22.818], [3.121, 8.75, 24.828], [6.78, 8.311, 16.942], [10.121, 5.945, 24.775], [3.106, 6.706, 21.172], [7.088, 4.633, 20.552], [1.368, 0.652, 22.826], [8.032, 2.928, 15.608], [4.316, 4.339, 14.186], [10.116, 2.064, 23.307], [4.837, 0.224, 20.629], [4.866, 0.653, 22.826], [6.621, 7.316, 23.299], [10.137, 1.91, 21.193], [4.871, -0.601, 24.409], [4.873, 8.432, 23.015], [1.422, -0.498, 17.28], [8.384, 0.374, 20.6], [1.368, 3.179, 23.016], [5.136, 0.968, 17.027], [10.366, 7.29, 14.54], [1.775, 3.798, 13.25], [8.365, 7.133, 19.045], [9.14, 5.281, 15.49], [4.819, 1.72, 19.218], [1.368, 4.395, 15.747], [10.182, 8.585, 18.444], [6.834, 0.156, 15.405], [4.704, 3.94, 20.356], [2.782, 4.962, 14.582], [10.144, 3.32, 14.396], [7.886, 8.081, 14.248], [3.427, 5.845, 16.245], [7.97, 4.404, 16.558], [3.038, -0.615, 20.624], [1.285, 4.341, 19.074], [8.137, -0.692, 18.861], [1.71, 0.001, 15.635], [7.668, 9.107, 15.654], [3.819, 3.245, 17.388], [10.138, 5.071, 12.825], [1.386, 9.168, 14.536], [1.322, 6.987, 19.021], [2.351, 6.397, 13.727], [9.075, 4.208, 17.987]]}, "run_times": ["melt and quench of 2 cells with the learned potential PET-MAD, 64 runs (170 atoms): 2,538 to 6,444 s each on 4 vCPUs (AMD EPYC, Intel Xeon).", "r²SCAN relaxation, 128 runs (170 atoms): 143 to 1,009 s each on 16 vCPUs (AMD EPYC, Intel Xeon).", "HSE06 single point, 4 runs (170 atoms): 505 to 1,265 s each on 16 vCPUs (AMD EPYC, Intel Xeon)."]}